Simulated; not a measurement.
{"formula": "Cr2ZnN", "space_group": "R3m", "property": "Bader charges", "method": {"name": "r²SCAN, with Bader's analysis of the density", "program": "our DFT code", "known_error": "In our tests on over 100 crystals, our DFT code's and VASP's mean charges of an element differed by 0.01 e in the median, and by about 0.3 e at most, in perchlorates, where our DFT code's match a calculation with all the electrons."}, "notes": ["Sites are numbered by element in the order of the structure's list, and are given only where an element's atoms differ by 0.05 e or more.", "A Bader charge is not an oxidation state: in a salt it's usually smaller, and in an alloy it also counts how the atoms share the space.", "Our own script averages the atoms' charges, and gives any maximum of the density on a bond between two like atoms of a non-metal or metalloid to those atoms.", "Electrons between the atoms, as in an electride, count as an atom's unless the density has a maximum there.", "The remaining notes are on the crystal's structure and ground state.", "A non-collinear magnetic order, of which none was calculated, may be lower.", "r²SCAN can give a metal moments that are too large, or that the real one lacks, and can choose the wrong order.", "r²SCAN puts the magnetic metals Cr, Fe and Co too low in energy beside many of their compounds, so this crystal's energy above the hull may be too high."], "caution": "The crystal's structure or ground state is in some doubt; see the notes after the results.", "values": {"mean_charges_e": {"Cr": 0.92, "Zn": -0.27, "N": -1.56}, "charges_of_unlike_sites_e": {"Cr1": 0.96, "Cr2": 0.88}, "mean_basin_volumes_Å3": {"Cr": 10.7, "Zn": 15.4, "N": 9.3}}, "structure": {"cell": {"a": 2.799, "c": 20.33}, "sites": [["Cr", "3a", 0, 0, 0], ["Cr", "3a", 0, 0, 0.216], ["Zn", "3a", 0, 0, 0.4405], ["N", "3a", 0, 0, 0.6081]], "relaxed_in": "r²SCAN", "starting_structure": "a calculated one from the Alexandria database"}, "ground_state": {"method": "r²SCAN", "program": "our DFT code", "energy_above_hull_meV_per_atom": 126, "magnetic_order": "antiferromagnetic"}, "notes_on_the_results": {"notes": ["The remaining notes are on the crystal's structure and ground state.", "In its magnetic order, a distortion strains the crystal by up to 0.9% and shifts atoms by up to 0.06 Å, which is averaged out in the structure that is given."]}, "run_times": {"this_property": ["Our DFT code, r²SCAN single point with Bader charges (16 atoms, 490 k-points, spin-polarised): 94 s on 16 vCPUs (AMD EPYC)."]}}